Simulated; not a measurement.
{"formula": "TiOCl", "space_group": "Pmmn", "property": "the elastic constants, and the bulk, shear and Young's moduli", "method": {"name": "small strains, starting from the crystal as relaxed in revTPSS", "program": "VASP 6.6.1", "run_in": "revTPSS", "as_run": ["VASP strained the relaxed crystal, in revTPSS."], "by_quantity": ["elastic constant C₁₁, elastic constant C₁₂, elastic constant C₁₃, elastic constant C₃₃, elastic constant C₄₄, elastic constant C₆₆: revTPSS; from a calculation that gave no moduli"], "in_general": "The cell is strained slightly along each independent direction, its atoms are relaxed, and the elastic constants are read from the stresses, in the ground state's own method and magnetic order. The moduli are Hill's means for a dense polycrystal at 0 K. They say how a perfect crystal gives at first, and nothing of when it yields or breaks. Our DFT code, VASP or ABINIT gives the forces and stresses, and our own scripts fit the constants to them. Outside our DFT code they also relax the atoms, and they correct VASP's stress for its cutoff."}, "notes": ["VASP strained the relaxed crystal, in revTPSS."], "caution": "Some of these results are doubtful; see the notes after them.", "structure": {"origin_choice": 2, "cell": {"a": 3.243, "b": 4.003, "c": 9.347}, "sites": [["Ti", "2a", 0.25, 0.25, 0.0728], ["O", "2b", 0.25, 0.75, 0.0653], ["Cl", "2b", 0.25, 0.75, 0.7356]], "relaxed_in": "revTPSS", "starting_structure": "a measured one from the Crystallography Open Database"}, "values": {"bulk_modulus_in_GPa": null, "shear_modulus_in_GPa": null, "Young's_modulus_in_GPa": null}, "notes_on_the_results": {"notes": ["Elastic constants in GPa (atoms relaxed under strains of about 2%, x along a and y in the plane of a and b): C₁₁ = 109, C₁₂ = −9.7, C₁₃ = 0.4, C₂₂ = 177, C₂₃ = 0.6, C₃₃ = 1.0, C₄₄ = −0.1, C₅₅ = −0.2, C₆₆ = 34.6.", "No moduli are given, since the strain ε₄ costs too little to tell whether the crystal is mechanically stable.", "A strain moves atoms by up to 0.08 Å, so a constant may depend on the strain's size."]}, "run_times": {"this_calculation": ["The learned potential PET-OMat, finite-difference Hessian to precondition DFT's relaxation, 7 runs (6 atoms): 10 to 12 s each on 4 vCPUs, summing to 81 s.", "VASP, revTPSS relaxation in a fixed cell for the elastic constants, 6 runs (6 atoms, 2,856 k-points): from 16 min (4 steps) to 75 min (6 steps) on 32 vCPUs, summing to 3.9 h.", "VASP, revTPSS relaxation in a fixed cell for the elastic constants (6 atoms, 2,856 k-points, 3 steps): 15 min on 16 vCPUs (AMD EPYC).", "VASP, revTPSS single point for the elastic constants (6 atoms, 2,856 k-points): 5.5 min on 16 vCPUs (AMD EPYC).", "Together these used 130 vCPU-hours."]}}